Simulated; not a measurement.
{"material": "amorphous SiO₂/largely crystalline HfO₂ with an oxide layer of 50% Sr and 50% Y", "family": "dipole layers between amorphous silica and largely crystalline hafnia", "design": {"dopant": "Sr", "codopant": "Y", "share": 50}, "added_cations_1e14_per_cm2": {"Sr": 3.63, "Y": 3.63}, "method": "Learned potentials made this structure. NEP89 quenched the two films, and PET-MAD relaxed them, and then, with every mass set to 25 u, melted the middle of the stack at 5000 K, held it at 3200 K for 4.5 ps, cooled it to 1400 K in 9 ps and then to 100 K, and relaxed it. r²SCAN at 500 eV (PAW, Γ point, dipole correction) then relaxed it for up to 12 steps, towards 0.12 eV/Å. Atoms tagged 0 stayed where the potentials put them, and those tagged 2 moved as one body. The undoped stacks' and crystalline oxides' values were calculated beforehand in the DFT code, with the same PAW files. A threshold shift is the vacuum step of a blank, which is the same stack with a layer of HfO₂, less this stack's.", "check_against_measurements": "This method missed its check: for six elements, differences between mean shifts were 0.32 V off, where 0.25 was allowed and predicting no change gives 0.44. That supports a large change's direction, and not its size. The other quantities are unchecked. Measured with Sr alone, in other stacks: the most negative of five caps of unknown dose (Kirsch et al., Applied Physics Letters, 2008), whose shifts were 0.25 to 0.6 V in size (Sivasubramani et al., VLSI Symposium 2007). Measured with Y alone, in other stacks: −0.14 V for 0.1 nm of its oxide, and −0.22 V for 0.7 nm (Zheng et al., IEEE Transactions on Electron Devices, 2022).", "limits": "There is no silicon channel, gate metal or fixed charge, and the layer was put at the interface by hand. The potentials have no explicit long-range electrostatics. PET-MAD's energies favour large dipoles more than r²SCAN's do, so it probably exaggerates differences between layers. The slab's free faces can set its gap. The melt's height is fixed by an assumed volume for each oxide, which the added thickness mostly repeats.", "note": "This is one small glass. Its step scatters from glass to glass by 0.6 to 1.2 V, depending on the layer, so only the mean of many is a prediction. A state's shares are as the DFT code divides it among the atoms, and another division would give other shares.", "zero_of_the_shifts": "The blank only adds HfO₂ to HfO₂, which should shift nothing, yet its vacuum step lies 0.26 ± 0.05 V from that of the stack with no layer, for an unknown cause. So the zero of these shifts is unsure by about that much, and those from the blank were mostly more negative than the measured ones.", "threshold_shift_of_all_cells_V": {"mean": -0.611, "standard_error": 0.078, "cells": 128, "mean_from_the_stack_with_no_layer": -0.346}, "r2SCAN": {"vacuum_step_hafnia_less_silica_eV": -2.083, "slab_gap_eV": 3.443, "highest_filled_state_shares": {"O": 0.95, "Si": 0.04, "Hf": 0.0, "Sr": 0.01, "Y": 0.0}, "lowest_empty_state_shares": {"O": 0.43, "Si": 0.0, "Hf": 0.49, "Sr": 0.0, "Y": 0.07}, "threshold_shift_V": 0.084, "largest_force_left_eV_per_angstrom": 0.074, "dopants": {"Sr": {"effective_coordination_number": 5.24, "oxygen_bond_angstrom": 2.531, "share_of_its_oxygens_on_Si": 0.42, "share_of_its_oxygens_on_Hf": 0.58}, "Y": {"effective_coordination_number": 5.47, "oxygen_bond_angstrom": 2.288, "share_of_its_oxygens_on_Si": 0.24, "share_of_its_oxygens_on_Hf": 0.71}}, "Si_O_Si_bridges": 45, "oxygens_on_one_Si": 6, "O_O_bonds": 0}, "HSE06_on_that_structure": {"vacuum_step_hafnia_less_silica_eV": -2.231, "slab_gap_eV": 4.469}, "structure_from_the_learned_potentials": {"cell_angstrom": [10.5, 10.5, 29.0], "elements": "O O O O Si O O Si O O O Si O O Si O O Si O O O O O O O O O O Si O Si O Si O O Si O Si O O O O Si O Si O O Si O O Si Si Si O O Si O O O O O Si Si O Si Si O Si Si Si O O O O O O O O O O O Hf Hf O Hf Hf O O O O O O O O O O O O O Hf O Hf O Hf O O O Hf O O O O Hf O O O O O Hf O Hf O Hf Hf Hf Hf Hf Hf Hf Hf O O O Hf Hf O O Hf O O O Hf O Hf O O Sr O Y Y Y O O O Sr Sr Sr O O O Y O", "tags": "101111010100111100110011010010011000100010010101010101110000000101001001112111112221212111222121222222121211122211112212112111112122122222221112111111111111111111", "positions_angstrom": [[1.029, 1.575, 10.042], [8.316, 8.392, 5.324], [4.711, 6.825, 11.52], [0.695, 10.496, 12.397], [1.044, 1.357, 11.7], [8.772, 4.446, 12.369], [6.318, 6.711, 5.145], [3.944, 2.315, 11.399], [1.421, 1.264, 5.399], [6.457, 0.451, 10.191], [6.534, 1.057, 5.824], [5.37, 5.598, 5.837], [4.574, 9.198, 9.979], [3.945, 3.952, 11.442], [9.346, 7.596, 10.577], [10.32, 2.444, 12.106], [9.181, 1.003, 5.465], [1.27, 0.757, 8.696], [9.109, 7.737, 12.139], [7.851, 2.344, 11.132], [0.269, 9.429, 5.6], [5.67, 9.144, 5.632], [6.898, 5.762, 14.005], [2.897, 7.326, 8.924], [2.613, 5.385, 7.44], [6.346, 4.826, 11.571], [7.86, 4.992, 8.001], [8.038, 2.604, 7.182], [4.885, 5.248, 11.031], [3.978, 0.631, 5.6], [2.709, 4.539, 6.056], [8.964, 6.184, 9.886], [4.257, 8.439, 11.403], [3.137, 3.019, 6.353], [5.168, 0.045, 7.897], [8.206, 8.943, 8.224], [1.517, 9.694, 9.196], [0.126, 0.5, 5.983], [1.202, 4.577, 5.464], [2.591, 0.856, 7.769], [2.556, 1.888, 12.117], [9.595, 8.329, 7.646], [6.825, 8.054, 5.906], [4.567, 5.288, 9.447], [2.78, 1.459, 6.268], [4.082, 1.467, 9.981], [8.992, 4.563, 5.662], [7.221, 4.598, 12.964], [10.44, 6.802, 5.671], [5.309, 1.782, 12.17], [10.389, 5.257, 6.144], [1.882, 8.264, 9.812], [3.793, 6.082, 8.281], [0.472, 7.629, 10.284], [9.599, 3.716, 9.823], [6.792, 1.212, 11.578], [3.939, 5.173, 5.168], [8.042, 10.459, 7.659], [7.034, 8.044, 7.535], [0.086, 0.824, 7.595], [4.993, 6.322, 7.238], [9.786, 8.22, 6.03], [7.77, 4.099, 6.652], [8.414, 8.75, 9.812], [9.235, 4.966, 8.871], [5.018, 0.182, 9.495], [6.305, 4.276, 5.993], [5.329, 0.082, 6.274], [9.156, 3.276, 11.302], [7.97, 1.132, 6.547], [10.423, 5.112, 7.779], [2.616, 8.356, 11.303], [5.482, 9.08, 15.15], [4.325, 2.399, 15.118], [5.792, 7.088, 23.801], [9.641, 1.787, 18.195], [2.248, 3.911, 16.8], [9.341, 8.936, 17.728], [2.402, 8.758, 17.993], [7.151, 7.36, 19.688], [8.554, 1.836, 22.038], [1.834, 8.833, 23.427], [4.421, 0.084, 22.328], [4.818, 5.262, 18.03], [9.668, 3.586, 22.328], [6.155, 5.458, 19.521], [5.833, 5.331, 21.845], [10.167, 4.86, 17.933], [10.193, 7.126, 20.092], [4.388, 7.287, 20.217], [8.234, 7.082, 23.853], [2.982, 0.084, 23.851], [3.305, 5.334, 22.039], [0.781, 2.441, 15.04], [0.541, 7.086, 23.799], [2.005, 0.014, 19.96], [5.792, 3.584, 23.802], [0.584, 8.832, 21.842], [2.982, 3.584, 23.855], [1.834, 5.334, 23.427], [8.233, 0.083, 23.851], [7.086, 8.833, 23.428], [3.336, 0.162, 16.166], [1.834, 1.832, 23.427], [9.691, 3.53, 20.19], [0.582, 5.334, 21.841], [1.699, 1.344, 17.775], [8.868, 8.711, 19.575], [2.127, 5.959, 19.026], [3.305, 1.835, 22.038], [8.556, 8.833, 22.038], [8.554, 5.335, 22.037], [0.176, 4.166, 16.06], [8.79, 3.404, 16.069], [7.041, 3.177, 13.764], [1.682, 3.402, 19.7], [8.233, 3.585, 23.854], [5.832, 1.826, 21.845], [3.821, 8.765, 16.136], [0.582, 1.825, 21.843], [3.236, 4.164, 18.574], [9.806, 10.436, 20.227], [7.085, 1.832, 23.429], [5.695, 8.823, 19.675], [2.556, 2.078, 15.945], [0.477, 5.106, 19.739], [3.263, 0.2, 18.419], [8.462, 3.51, 18.446], [4.419, 3.585, 22.331], [5.702, 2.107, 19.65], [2.982, 7.083, 23.852], [5.833, 8.832, 21.844], [4.711, 0.188, 20.134], [9.671, 0.085, 22.326], [7.085, 5.334, 23.429], [3.305, 8.834, 22.038], [0.542, 3.586, 23.797], [4.42, 7.086, 22.328], [5.792, 0.085, 23.8], [0.541, 0.084, 23.799], [7.418, 5.16, 17.999], [0.617, 1.545, 19.572], [4.549, 3.741, 20.206], [9.671, 7.084, 22.326], [7.36, 0.409, 12.839], [4.139, 2.148, 18.28], [0.906, 8.211, 13.105], [7.052, 3.658, 19.996], [8.173, 0.387, 17.418], [8.851, 2.019, 14.254], [2.079, 8.156, 20.011], [2.316, 8.036, 15.155], [4.864, 9.26, 17.946], [7.3, 10.009, 19.307], [0.639, 7.431, 16.821], [6.224, 4.229, 15.938], [6.938, 8.093, 13.322], [4.881, 9.262, 12.589], [7.602, 0.748, 15.411], [0.206, 5.797, 15.149], [5.578, 0.667, 14.36], [6.922, 2.114, 18.03]]}, "structure_after_r2SCAN": {"cell_angstrom": [10.5, 10.5, 29.0], "elements": "O O O O Si O O Si O O O Si O O Si O O Si O O O O O O O O O O Si O Si O Si O O Si O Si O O O O Si O Si O O Si O O Si Si Si O O Si O O O O O Si Si O Si Si O Si Si Si O O O O O O O O O O O Hf Hf O Hf Hf O O O O O O O O O O O O O Hf O Hf O Hf O O O Hf O O O O Hf O O O O O Hf O Hf O Hf Hf Hf Hf Hf Hf Hf Hf O O O Hf Hf O O Hf O O O Hf O Hf O O Sr O Y Y Y O O O Sr Sr Sr O O O Y O", "tags": "101111010100111100110011010010011000100010010101010101110000000101001001112111112221212111222121222222121211122211112212112111112122122222221112111111111111111111", "positions_angstrom": [[1.034, 1.579, 10.044], [8.316, 8.392, 5.324], [4.438, 6.605, 11.439], [0.602, 10.514, 12.378], [1.029, 1.348, 11.691], [8.774, 4.435, 12.324], [6.318, 6.711, 5.145], [3.924, 2.189, 11.396], [1.421, 1.264, 5.399], [6.458, 0.4, 10.208], [6.534, 1.057, 5.824], [5.37, 5.598, 5.837], [4.688, 9.029, 9.941], [3.887, 3.812, 11.34], [9.378, 7.597, 10.57], [10.362, 2.516, 12.094], [9.181, 1.003, 5.465], [1.27, 0.757, 8.696], [9.196, 7.775, 12.132], [7.852, 2.321, 11.109], [0.269, 9.429, 5.6], [5.67, 9.144, 5.632], [6.982, 6.022, 13.791], [2.913, 7.322, 8.921], [2.613, 5.385, 7.44], [6.289, 4.759, 11.509], [7.86, 4.992, 8.001], [8.038, 2.604, 7.182], [4.806, 5.111, 10.949], [3.978, 0.631, 5.6], [2.709, 4.539, 6.056], [8.975, 6.162, 9.917], [4.275, 8.256, 11.353], [3.137, 3.019, 6.353], [5.168, 0.045, 7.897], [8.206, 8.943, 8.224], [1.513, 9.695, 9.172], [0.126, 0.5, 5.983], [1.202, 4.577, 5.464], [2.591, 0.856, 7.769], [2.547, 1.813, 12.165], [9.595, 8.329, 7.646], [6.825, 8.054, 5.906], [4.558, 5.163, 9.358], [2.78, 1.459, 6.268], [4.038, 1.256, 10.048], [8.992, 4.563, 5.662], [7.205, 4.749, 12.867], [10.44, 6.802, 5.671], [5.332, 1.803, 12.18], [10.389, 5.257, 6.144], [1.888, 8.268, 9.788], [3.793, 6.082, 8.281], [0.488, 7.605, 10.22], [9.59, 3.681, 9.778], [6.797, 1.184, 11.574], [3.939, 5.173, 5.168], [8.042, 10.459, 7.659], [7.034, 8.044, 7.535], [0.086, 0.824, 7.595], [4.993, 6.322, 7.238], [9.786, 8.22, 6.03], [7.77, 4.099, 6.652], [8.424, 8.738, 9.81], [9.235, 4.966, 8.871], [5.038, 0.047, 9.503], [6.305, 4.276, 5.993], [5.329, 0.082, 6.274], [9.15, 3.249, 11.249], [7.97, 1.132, 6.547], [10.423, 5.112, 7.779], [2.63, 8.418, 11.259], [5.712, 9.801, 15.111], [4.574, 3.193, 15.111], [6.132, 7.893, 23.732], [9.993, 2.633, 18.134], [2.516, 4.668, 16.726], [9.668, 9.703, 17.717], [2.678, 9.548, 17.938], [7.462, 8.151, 19.617], [8.895, 2.641, 21.97], [2.175, 9.638, 23.359], [4.761, 0.889, 22.259], [5.1, 6.029, 17.961], [10.009, 4.391, 22.259], [6.44, 6.255, 19.446], [6.173, 6.136, 21.776], [10.461, 5.679, 17.867], [10.516, 7.918, 20.036], [4.716, 8.075, 20.146], [8.574, 7.887, 23.785], [3.322, 0.889, 23.783], [3.646, 6.14, 21.971], [1.015, 3.221, 14.955], [0.882, 7.891, 23.731], [2.34, 0.813, 19.903], [6.132, 4.389, 23.734], [0.924, 9.637, 21.774], [3.323, 4.389, 23.787], [2.174, 6.139, 23.359], [8.574, 0.888, 23.783], [7.427, 9.638, 23.36], [3.597, 0.919, 16.09], [2.175, 2.637, 23.359], [9.996, 4.361, 20.132], [0.923, 6.14, 21.772], [2.024, 2.147, 17.723], [9.171, 9.49, 19.549], [2.44, 6.739, 18.958], [3.646, 2.64, 21.97], [8.897, 9.638, 21.97], [8.894, 6.14, 21.969], [0.468, 4.944, 16.015], [9.079, 4.188, 16.018], [7.097, 3.423, 13.842], [1.99, 4.2, 19.643], [8.573, 4.39, 23.786], [6.173, 2.631, 21.777], [4.041, 9.505, 16.065], [0.922, 2.63, 21.775], [3.529, 4.922, 18.492], [10.12, 11.249, 20.152], [7.425, 2.637, 23.361], [6.008, 9.624, 19.595], [2.814, 2.82, 15.847], [0.791, 5.905, 19.679], [3.577, 0.984, 18.349], [8.763, 4.325, 18.387], [4.76, 4.39, 22.263], [6.021, 2.899, 19.578], [3.323, 7.888, 23.784], [6.174, 9.637, 21.776], [5.035, 0.982, 20.065], [10.011, 0.89, 22.258], [7.426, 6.139, 23.361], [3.646, 9.639, 21.969], [0.882, 4.391, 23.728], [4.761, 7.891, 22.26], [6.133, 0.89, 23.732], [0.882, 0.889, 23.731], [7.695, 5.952, 17.921], [0.953, 2.335, 19.52], [4.865, 4.542, 20.133], [10.011, 7.89, 22.257], [7.338, 0.464, 12.875], [4.47, 2.934, 18.216], [0.998, 8.266, 13.122], [7.362, 4.455, 19.928], [8.575, 1.165, 17.416], [9.23, 2.777, 14.295], [2.411, 8.925, 19.94], [2.549, 8.689, 15.16], [5.141, 10.031, 17.88], [7.618, 10.796, 19.263], [0.906, 8.19, 16.808], [6.408, 4.881, 15.908], [7.129, 8.502, 13.372], [4.981, 8.93, 12.559], [8.077, 1.387, 15.393], [0.456, 6.552, 15.059], [5.991, 1.406, 14.502], [7.248, 2.887, 17.965]]}, "run_times": ["melt and quench of 2 cells with the learned potential PET-MAD, 64 runs (162 atoms): 1,998 to 7,492 s each on 4 vCPUs (AMD EPYC, Intel Xeon).", "r²SCAN relaxation, 128 runs (162 atoms): 122 to 1,138 s each on 16 vCPUs (AMD EPYC, Intel Xeon).", "HSE06 single point, 4 runs (162 atoms): 464 to 1,174 s each on 16 vCPUs (AMD EPYC, Intel Xeon)."]}